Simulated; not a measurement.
{"material": "amorphous La₂O₃", "defect": "Al in place of La", "method": "These results are calculated by density functional theory, in the hybrid HSE06 unless a key names another functional. The film is modelled by 6 periodic cells, with no surface, which were chosen from 9 for a low energy and a wide gap. First the learned potential PET-MAD-S 1.6 quenched them from the melt at about 400 K/ps, with springs to keep hot anions from pairing. r²SCAN then aged each by keeping whichever of over 100 local disturbances lowered it, and r²SCAN+rVV10 relaxed it to zero stress. Plain r²SCAN then relaxed its atoms once more. Each site is a random La atom of a cell. The film only relaxes about the defect, and isn't melted or annealed with it, so an impurity that was there during growth may be bonded otherwise. Our plane-wave PAW DFT code relaxed each charge at fixed volume and spin, first in r²SCAN (500 eV) from distorted starts and from the neighbouring charges' structures, and then in HSE06 (450 eV) from the best of those, at Γ. Spin–orbit coupling and zero-point motion are left out. Charged cells have Kumagai and Oba's correction, and vertical levels that of Gake et al., both in our own code, with the film's dielectric constants from perturbation theory in r²SCAN, at Γ in one to three of its cells.", "known_error": "In our tests, mostly on vacancies, H and main-group guests in oxides and nitrides, a site's thermodynamic level in HSE06 moved by 0.05 eV in VASP at the same structures (root mean square), by 0.2 in a cell four times as large, and by 0.2 with 60% more starts, which moved a mean of six sites by 0.1. Most hardly moved, and a few by 1 eV or more. Those starts moved HSE06's vertical levels by 0.4 eV, and formation energies in both HSE06 and r²SCAN by 0.2, apart from two sites in Si₃N₄. Where we compared them, HSE06's gaps of such cells lay from about 1.5 eV under measured ones (SiO₂ and AlN) to about 1 over (Nb₂O₅), so whether a level near an edge is in a real film's gap isn't settled.", "check_against_measurements": "In HSE06, eleven vertical levels in amorphous oxides were 0.9 eV from measured absorption, photoemission and detrapping energies (root mean square), which misses our bar of 0.6, though an absorption also has the attraction that these leave out. The error in a change was 1.2 eV, against 2.1 for predicting none. HSE06's thermodynamic levels in two silicate glasses failed against redox potentials in melts: under 80% of pairs were in order, and changes were worse than predicting none. A melt compensates each charge and these cells don't, and the errors follow the defect's charge, by about 1 eV for each unit.", "definitions": "A level is the Fermi level at which two relaxed charges are equal in energy, whatever barrier lies between them. A vertical level keeps the atoms of its first charge, and has no attraction between electron and hole. Each method's edges are its own highest filled and lowest empty levels of the same cell with nothing added. They can be tail states, and they and the film's own traps can lie on the miscoordinated atoms that a fast quench leaves. U is the level at which a charge gains an electron less that at which it loses one. It is given only at sites where every carrier is on or beside the defect, and the spin on the Al changes in both steps with no bond between anions made or broken, so its mean needn't be the difference of the mean levels. A carrier counts as spread if under about half of it lies in a sphere of 15 atoms' volume. So small a cell can't hold a shallow, hydrogen-like state. A state with no unpaired electron is spin-restricted. Each method has its own state of each charge, which is the lowest that it found, except that one with a spread carrier has to be 0.7 eV lower to count, and one with a carrier trapped elsewhere 0.5 eV. Charges that weren't tried can be lower, as the film itself can trap further carriers. A bond is any contact within 0.45 Å of the covalent radii's sum that no third atom bridges at over 80°. Formation energies have the Fermi level at the method's own valence edge, and exchange atoms with fcc Al and double hcp La. They leave out what the glass itself gained, where undoing the defect shows a gain. If the Al held all the change, its formal valence would be the charge plus 3. An atom's spin or share is that in its Voronoi cell.", "charges_tried": ["+1", "0", "−1"], "site": "2 of 6", "place_angstrom": [11.47, 10.15, 0.89], "bonds_of_the_La_that_was_there_in_r2scan": "O at 2.29, O at 2.34, O at 2.35, O at 2.41, O at 2.42 Å", "the_host_cells_atoms_by_number_of_bonds_in_r2scan": {"La": {"5": 3, "6": 22, "7": 17}, "O": {"3": 2, "4": 45, "5": 16}}, "structure_before_relaxing_made_from_the_r2scan_host": {"lattice_angstrom": [[12.335, 0.01, 0.877], [-0.002, 11.913, -0.196], [0.878, -0.191, 12.396]], "positions_angstrom": {"La1": [11.72, 5.11, 2.46], "La2": [-0.55, 11.29, 6.89], "La3": [0.9, 1.71, 1.1], "La4": [11.91, 8.24, 10.0], "La5": [2.47, 1.95, 6.88], "La6": [9.35, 4.81, 5.57], "La7": [5.28, 7.83, 4.28], "La8": [2.35, 6.82, 10.93], "La9": [1.89, 8.21, 2.51], "La10": [5.73, 7.85, 12.79], "La11": [8.53, 6.84, 8.87], "La12": [2.26, 8.27, 6.53], "La13": [7.99, 1.18, 5.45], "La14": [11.58, 1.24, 11.37], "La15": [8.39, 9.95, 6.96], "La16": [6.01, 4.24, 5.28], "La17": [12.45, 4.73, 8.74], "La18": [10.78, 10.87, 4.15], "La19": [6.68, 4.96, 1.93], "La20": [8.9, 7.6, 3.57], "La21": [12.09, 2.6, 5.4], "La22": [7.6, 1.67, 12.26], "La23": [9.28, 2.29, 2.24], "La24": [8.81, 10.61, 10.52], "La25": [4.78, 1.64, 3.23], "La26": [5.71, 0.94, 9.25], "La27": [4.99, 11.0, 5.89], "La28": [4.18, 5.23, 8.03], "La29": [1.86, 11.37, 3.78], "La30": [7.36, 10.86, 2.18], "La31": [6.46, 4.61, 10.71], "La32": [4.02, 11.33, 0.02], "La33": [5.31, 8.68, 8.92], "La34": [8.42, 8.11, 0.33], "La35": [2.36, 10.85, 9.66], "La36": [3.16, 4.82, 1.18], "La37": [2.68, 2.66, 10.33], "La38": [10.42, 4.86, 11.69], "La39": [9.26, 2.66, 8.71], "La40": [11.43, 7.8, 6.16], "La41": [2.6, 4.99, 4.57], "O42": [13.7, 0.99, 9.83], "O43": [10.68, 9.62, 11.58], "O44": [9.04, 0.3, 3.48], "O45": [5.75, 0.48, 1.49], "O46": [4.12, 3.51, 6.28], "O47": [9.9, 0.02, 6.37], "O48": [3.83, 12.54, 10.68], "O49": [4.22, 10.81, 8.15], "O50": [10.41, 9.34, 8.23], "O51": [6.82, 8.51, 2.63], "O52": [7.16, 2.91, 3.63], "O53": [9.44, 6.22, 1.58], "O54": [1.07, 9.84, 7.94], "O55": [4.53, 5.93, 11.65], "O56": [6.68, -0.18, 10.95], "O57": [13.6, 3.72, 6.82], "O58": [6.92, 11.98, 7.09], "O59": [12.28, 0.83, 3.84], "O60": [8.77, 4.7, 9.81], "O61": [4.46, 9.42, 14.0], "O62": [2.85, 0.79, 2.04], "O63": [1.49, 7.08, 4.57], "O64": [8.97, 3.46, 13.06], "O65": [13.6, 8.9, 11.7], "O66": [9.36, 6.72, 6.78], "O67": [0.82, 0.82, 5.74], "O68": [2.44, 3.52, 12.39], "O69": [7.61, 9.08, 9.07], "O70": [3.99, 6.8, 2.36], "O71": [4.2, 6.32, 5.82], "O72": [7.81, 3.28, 6.62], "O73": [9.55, 9.46, 2.18], "O74": [2.21, 4.11, 8.59], "O75": [9.97, 7.04, 10.69], "O76": [10.15, 0.45, 9.63], "O77": [0.04, 12.14, -0.8], "O78": [4.74, 3.26, 9.47], "O79": [6.17, 6.3, 8.95], "O80": [8.75, 0.69, 0.34], "O81": [6.63, 6.41, 0.06], "O82": [4.5, 4.07, 3.35], "O83": [7.11, 6.02, 4.21], "O84": [11.06, 3.02, 0.91], "O85": [7.36, 2.37, 10.06], "O86": [0.24, 6.95, 7.19], "O87": [5.2, 3.7, 0.49], "O88": [6.73, 9.67, 0.01], "O89": [1.15, 6.62, 0.94], "O90": [3.41, 9.48, 4.81], "O91": [10.41, 3.51, 3.92], "O92": [3.61, 9.33, -1.38], "O93": [6.29, -0.03, 4.3], "O94": [11.18, 3.22, 10.17], "O95": [3.25, 7.37, 8.6], "O96": [12.62, 5.98, 11.01], "O97": [12.51, -1.95, 6.03], "O98": [9.59, 9.13, 5.15], "O99": [1.11, 3.88, 2.87], "O100": [6.24, 9.04, 6.2], "O101": [10.73, 3.74, 7.1], "O102": [12.7, 9.93, 2.89], "O103": [10.87, 6.38, 4.28], "O104": [3.54, 0.73, 5.07], "Al105": [11.47, 10.15, 0.89]}}, "gap_in_hse06_ev": 4.82, "gap_in_r2scan_ev": 3.8, "levels": [{"charges": "+1/0", "above_valence_edge_in_hse06_ev": 0.29, "below_conduction_edge_in_hse06_ev": 4.53, "above_valence_edge_in_r2scan_ev": -0.31, "notes_on_hse06": ["Here the spin changes on the atoms beside the Al, and hardly on the Al itself."]}, {"charges": "0/−1", "above_valence_edge_in_hse06_ev": 3.97, "below_conduction_edge_in_hse06_ev": 0.86, "above_valence_edge_in_r2scan_ev": 3.29, "notes_on_hse06": ["Here a carrier lies mainly on the film's atoms beyond the defect's first neighbours at charge −1, in a trap that the film has anyway or that the defect made."]}], "vertical_levels": [{"from_charge": "+1", "to_charge": "0", "above_valence_edge_in_hse06_ev": 1.64, "below_conduction_edge_in_hse06_ev": 3.19}], "states_in_hse06": [{"charge": "+1", "unpaired_electrons": 1, "carriers": "on or beside the defect", "lowest_of_the_charges_tried_at_fermi_levels": "below 0.29 eV", "formation_energy_in_r2scan_ev": 0.86, "correction_included_in_hse06_ev": -0.12, "bonds_of_the_added_Al": "O at 1.72, O at 1.76, O at 1.77, O at 1.87 Å", "atoms_with_most_spin": [{"atom": "O43", "spin": 0.8, "from_the_added_atom_angstrom": 1.9, "bonds": "Al at 1.87, La at 2.88, La at 2.93, La at 2.99, La at 3.03 Å"}], "other_minima": [{"uncorrected_energy_over_this_in_hse06_ev": -0.46, "unpaired_electrons": 1, "carriers": "some trapped elsewhere in the film"}, {"uncorrected_energy_over_this_in_hse06_ev": 0.05, "unpaired_electrons": 1}], "unpaired_electrons_tried_in_either_method": [1], "starts": {"HSE06": 4, "r²SCAN": 14}, "largest_force_ev_per_angstrom": 0.018, "relaxed_positions_of_atoms_that_moved_over_0.15_angstrom": {"La1": [11.56, 5.23, 2.72], "La2": [-0.55, 11.58, 7.14], "La3": [0.85, 1.81, 1.3], "La4": [11.9, 8.34, 9.83], "La5": [2.68, 1.9, 6.83], "La6": [9.33, 4.98, 5.78], "La7": [5.07, 7.61, 4.14], "La8": [2.2, 6.6, 10.83], "La9": [1.68, 8.24, 2.32], "La12": [2.35, 8.15, 6.47], "La13": [8.13, 1.26, 5.49], "La14": [11.53, 1.09, 11.62], "La18": [10.93, 10.67, 3.53], "La19": [6.85, 5.09, 1.94], "La20": [8.52, 7.84, 4.04], "La21": [11.87, 2.38, 5.7], "La23": [9.26, 2.42, 2.38], "La24": [8.72, 10.4, 10.63], "La26": [5.77, 0.78, 9.15], "La27": [5.22, 10.88, 5.69], "La30": [7.48, 11.15, 2.1], "La31": [6.58, 4.75, 10.8], "La33": [5.25, 8.58, 9.1], "La34": [8.52, 8.03, 0.6], "La35": [2.44, 10.79, 9.41], "La37": [2.6, 2.46, 10.25], "La40": [11.51, 7.97, 6.07], "La41": [2.44, 4.89, 4.57], "O42": [13.53, 0.82, 9.85], "O43": [11.18, 10.06, 12.1], "O44": [9.19, 0.42, 3.56], "O45": [5.66, 0.58, 1.4], "O46": [3.93, 3.7, 6.16], "O47": [10.2, 1.06, 6.85], "O48": [3.88, 12.36, 10.47], "O49": [4.37, 10.6, 8.0], "O50": [10.54, 9.58, 8.12], "O51": [6.65, 7.65, 2.35], "O53": [9.33, 5.97, 1.65], "O54": [1.08, 9.83, 7.71], "O57": [13.52, 3.59, 7.02], "O58": [7.08, 11.88, 6.97], "O59": [12.36, 0.7, 4.01], "O60": [8.96, 4.84, 9.9], "O61": [4.3, 9.45, 13.98], "O65": [13.57, 9.02, 11.52], "O66": [9.17, 7.16, 6.76], "O67": [0.94, 0.67, 5.82], "O68": [2.9, 3.07, 12.33], "O70": [3.74, 6.88, 2.27], "O71": [4.02, 6.41, 5.93], "O73": [9.07, 9.43, 2.4], "O74": [2.24, 4.65, 9.24], "O75": [9.7, 8.07, 10.65], "O76": [10.12, 0.38, 9.91], "O77": [0.14, 11.94, -0.7], "O78": [4.28, 2.62, 8.74], "O80": [8.64, 0.63, 0.58], "O81": [6.78, 6.38, -0.14], "O83": [7.12, 5.9, 4.48], "O84": [11.14, 2.94, 1.08], "O85": [7.24, 2.5, 9.99], "O87": [5.31, 3.84, 0.5], "O88": [6.87, 9.67, 0.2], "O89": [1.01, 6.41, 0.81], "O90": [3.6, 9.37, 4.88], "O91": [10.34, 3.55, 4.19], "O92": [3.8, 9.36, -1.27], "O93": [6.36, 0.15, 4.21], "O94": [11.26, 3.12, 10.31], "O96": [12.23, 6.18, 10.95], "O97": [12.76, -2.25, 5.05], "O98": [9.85, 9.48, 5.18], "O100": [6.76, 9.06, 5.29], "O101": [10.7, 4.02, 7.35], "O102": [12.33, 9.64, 1.97], "O103": [10.67, 6.55, 4.39], "O104": [3.73, 0.73, 5.13], "Al105": [12.04, 10.25, 0.39]}}, {"charge": "0", "unpaired_electrons": 0, "lowest_of_the_charges_tried_at_fermi_levels": "above 0.29 eV and below 3.97 eV", "formation_energy_in_r2scan_ev": 0.55, "bonds_of_the_added_Al": "O at 1.74, O at 1.80, O at 1.80, O at 1.81 Å", "unpaired_electrons_tried_in_either_method": [0], "starts": {"HSE06": 2, "r²SCAN": 13}, "largest_force_ev_per_angstrom": 0.009, "relaxed_positions_of_atoms_that_moved_over_0.15_angstrom": {"La1": [11.54, 5.22, 2.74], "La2": [-0.55, 11.59, 7.18], "La3": [0.83, 1.79, 1.29], "La4": [11.9, 8.42, 9.94], "La5": [2.65, 1.88, 6.83], "La6": [9.32, 4.98, 5.79], "La7": [5.04, 7.6, 4.15], "La8": [2.2, 6.61, 10.82], "La9": [1.62, 8.23, 2.26], "La12": [2.34, 8.12, 6.5], "La13": [8.13, 1.25, 5.5], "La14": [11.49, 0.91, 11.68], "La18": [10.91, 10.64, 3.46], "La19": [6.82, 5.09, 1.95], "La20": [8.5, 7.84, 4.05], "La21": [11.85, 2.37, 5.7], "La23": [9.22, 2.43, 2.38], "La24": [8.79, 10.38, 10.64], "La26": [5.78, 0.78, 9.15], "La27": [5.22, 10.87, 5.69], "La30": [7.46, 11.15, 2.09], "La31": [6.6, 4.75, 10.82], "La33": [5.28, 8.56, 9.1], "La34": [8.5, 7.98, 0.6], "La35": [2.46, 10.77, 9.39], "La37": [2.56, 2.44, 10.23], "La38": [10.52, 4.66, 11.82], "La40": [11.52, 7.97, 6.08], "La41": [2.41, 4.88, 4.57], "O42": [13.56, 0.79, 9.82], "O43": [11.35, 10.24, 11.66], "O44": [9.18, 0.42, 3.57], "O45": [5.62, 0.57, 1.4], "O46": [3.9, 3.68, 6.15], "O47": [10.2, 1.07, 6.87], "O48": [3.9, 12.36, 10.46], "O49": [4.41, 10.57, 8.0], "O50": [10.53, 9.62, 8.16], "O51": [6.62, 7.65, 2.38], "O53": [9.32, 5.95, 1.68], "O54": [1.1, 9.83, 7.69], "O57": [13.49, 3.58, 7.01], "O58": [7.08, 11.86, 6.97], "O59": [12.35, 0.68, 4.0], "O60": [9.0, 4.82, 9.98], "O61": [4.22, 9.47, 13.97], "O65": [13.75, 8.97, 11.51], "O66": [9.19, 7.17, 6.77], "O67": [0.92, 0.65, 5.81], "O68": [2.87, 3.06, 12.32], "O70": [3.71, 6.89, 2.26], "O71": [4.02, 6.38, 5.92], "O73": [9.04, 9.41, 2.38], "O74": [2.24, 4.63, 9.22], "O75": [9.68, 8.03, 10.66], "O76": [10.05, 0.44, 9.91], "O77": [0.23, 11.93, -0.68], "O78": [4.25, 2.6, 8.72], "O80": [8.58, 0.7, 0.64], "O81": [6.71, 6.41, -0.11], "O82": [4.41, 4.19, 3.34], "O83": [7.11, 5.9, 4.49], "O84": [11.09, 2.94, 1.07], "O85": [7.22, 2.51, 9.99], "O87": [5.27, 3.83, 0.5], "O88": [6.89, 9.66, 0.21], "O89": [0.99, 6.38, 0.81], "O90": [3.59, 9.36, 4.9], "O91": [10.31, 3.55, 4.21], "O92": [3.87, 9.36, -1.27], "O93": [6.35, 0.15, 4.21], "O94": [11.31, 3.08, 10.3], "O96": [12.24, 6.19, 10.98], "O97": [12.75, -2.27, 4.96], "O98": [9.85, 9.48, 5.17], "O100": [6.75, 9.04, 5.3], "O101": [10.68, 4.04, 7.36], "O102": [12.17, 9.58, 1.84], "O103": [10.66, 6.55, 4.4], "O104": [3.71, 0.71, 5.13], "Al105": [11.98, 10.23, 0.24]}}, {"charge": "−1", "unpaired_electrons": 1, "carriers": "some trapped elsewhere in the film", "lowest_of_the_charges_tried_at_fermi_levels": "above 3.97 eV", "formation_energy_in_r2scan_ev": 3.84, "correction_included_in_hse06_ev": 0.23, "bonds_of_the_added_Al": "O at 1.74, O at 1.80, O at 1.80, O at 1.80 Å", "atoms_with_most_spin": [{"atom": "La5", "spin": 0.24, "from_the_added_atom_angstrom": 6.6, "bonds": "O at 2.31, O at 2.32, O at 2.37, O at 2.41, O at 2.71, O at 2.72 Å"}, {"atom": "La26", "spin": 0.19, "from_the_added_atom_angstrom": 6.6, "bonds": "O at 2.29, O at 2.31, O at 2.40, O at 2.48, O at 2.51 Å"}, {"atom": "La27", "spin": 0.12, "from_the_added_atom_angstrom": 7.5, "bonds": "O at 2.37, O at 2.38, O at 2.43, O at 2.49, O at 2.50, O at 2.52 Å"}], "other_minima": [{"uncorrected_energy_over_this_in_hse06_ev": 0.55, "unpaired_electrons": 1, "carriers": "on or beside the defect"}, {"uncorrected_energy_over_this_in_hse06_ev": 1.05, "unpaired_electrons": 1, "carriers": "on or beside the defect"}], "unpaired_electrons_tried_in_either_method": [1], "starts": {"HSE06": 3, "r²SCAN": 19}, "largest_force_ev_per_angstrom": 0.045, "relaxed_positions_of_atoms_that_moved_over_0.15_angstrom": {"La1": [11.54, 5.29, 2.77], "La2": [-0.61, 11.54, 7.14], "La3": [0.81, 1.87, 1.24], "La4": [11.95, 8.4, 9.96], "La6": [9.28, 4.99, 5.79], "La7": [5.07, 7.63, 4.17], "La9": [1.7, 8.26, 2.39], "La11": [8.64, 6.87, 9.01], "La12": [2.46, 8.15, 6.6], "La14": [11.58, 0.92, 11.62], "La16": [5.93, 4.14, 5.21], "La18": [10.89, 10.63, 3.46], "La19": [6.81, 5.07, 1.92], "La20": [8.51, 7.85, 4.08], "La21": [11.76, 2.35, 5.64], "La23": [9.23, 2.39, 2.4], "La24": [8.81, 10.38, 10.64], "La26": [5.94, 1.01, 9.19], "La27": [5.06, 10.9, 5.76], "La28": [4.19, 5.04, 8.06], "La30": [7.42, 11.11, 2.13], "La33": [5.28, 8.35, 9.16], "La34": [8.48, 7.96, 0.62], "La35": [2.52, 10.81, 9.22], "La37": [2.77, 2.41, 10.22], "La38": [10.61, 4.63, 11.84], "La39": [9.47, 2.62, 8.83], "La40": [11.53, 7.99, 6.14], "La41": [2.41, 4.91, 4.56], "O42": [13.49, 0.74, 9.74], "O43": [11.45, 10.32, 11.64], "O44": [9.13, 0.4, 3.63], "O45": [5.61, 0.51, 1.42], "O46": [3.96, 3.54, 6.21], "O47": [10.14, 1.07, 6.87], "O48": [4.03, 12.33, 10.32], "O49": [4.08, 9.74, 7.73], "O50": [10.46, 9.57, 8.23], "O51": [6.65, 7.67, 2.4], "O53": [9.4, 5.98, 1.65], "O54": [1.04, 9.8, 7.65], "O56": [6.86, -0.18, 10.92], "O57": [13.4, 3.6, 6.79], "O58": [7.0, 11.82, 7.05], "O60": [9.1, 4.85, 10.01], "O61": [4.26, 9.49, 13.98], "O65": [13.84, 9.07, 11.48], "O66": [9.15, 7.16, 6.78], "O67": [0.82, 0.63, 5.75], "O68": [2.73, 3.24, 12.25], "O70": [3.73, 6.87, 2.31], "O73": [9.05, 9.41, 2.4], "O74": [2.2, 3.93, 8.57], "O75": [9.76, 8.01, 10.72], "O76": [10.1, 0.41, 9.89], "O77": [0.35, 12.03, -0.74], "O79": [6.3, 6.17, 8.94], "O80": [8.58, 0.67, 0.69], "O83": [7.16, 5.87, 4.47], "O84": [11.06, 2.91, 1.03], "O85": [7.49, 2.49, 10.07], "O88": [6.9, 9.67, 0.21], "O89": [1.01, 6.49, 0.92], "O90": [3.53, 9.36, 4.79], "O91": [10.31, 3.61, 4.17], "O92": [3.82, 9.33, -1.25], "O93": [6.28, 0.12, 4.26], "O94": [11.34, 3.06, 10.28], "O95": [3.19, 7.05, 8.75], "O96": [12.46, 6.13, 11.03], "O97": [12.7, -2.25, 4.98], "O98": [9.83, 9.5, 5.21], "O100": [6.73, 9.06, 5.32], "O101": [10.67, 4.05, 7.34], "O102": [12.24, 9.69, 1.82], "O103": [10.65, 6.58, 4.44], "Al105": [12.08, 10.34, 0.22]}}]}